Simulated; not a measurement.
{"formula": "Ca6MgAl", "space_group": "I4/mmm", "property": "electric field gradients and quadrupole couplings", "method": {"name": "r²SCAN", "program": "dft", "known_error": "In our tests on 74 crystals, 83 quadrupole couplings of various elements lay typically 10% from the measured ones, and within 25% four times in five, though small ones can be far off."}, "notes": ["The gradients are for atoms at rest. Vzz is the tensor's principal value of largest size. A coupling is the size of eQVzz/h, for the isotope's tabulated quadrupole moment Q (Stone, IAEA, INDC(NDS)-0833, 2021). A site's number counts its element's sites in the structure's order."], "caution": "Some of these results are doubtful; see the notes after them.", "values": {"sites": {"Ca1": {"Vzz_1e21_V_per_m2": -0.21, "asymmetry": 0.0, "isotope": "43Ca", "quadrupole_coupling_size_MHz": 0.208, "highest_NQR_line_MHz": 0.045}, "Ca2": {"Vzz_1e21_V_per_m2": 0.4, "asymmetry": 0.67, "isotope": "43Ca", "quadrupole_coupling_size_MHz": 0.395, "highest_NQR_line_MHz": 0.081}, "Mg": {"Vzz_1e21_V_per_m2": -0.43, "asymmetry": 0.0, "isotope": "25Mg", "quadrupole_coupling_size_MHz": 2.05, "highest_NQR_line_MHz": 0.614}, "Al": {"Vzz_1e21_V_per_m2": 0.44, "asymmetry": 0.0, "Vzz_axis": "along c", "isotope": "27Al", "quadrupole_coupling_size_MHz": 1.55, "highest_NQR_line_MHz": 0.464}}}, "structure": {"cell": {"a": 5.429, "c": 19.225}, "sites": [["Ca", "4e", 0, 0, 0.2492], ["Ca", "8g", 0, 0.5, 0.0992], ["Mg", "2a", 0, 0, 0], ["Al", "2b", 0, 0, 0.5]], "relaxed_in": "r²SCAN", "starting_structure": "a calculated one from the Alexandria database"}, "ground_state": {"method": "r²SCAN", "program": "dft", "energy_above_hull_meV_per_atom": 36, "magnetic_order": "none"}, "notes_on_the_results": {"notes": ["By Löwdin's projections, Al's p orbital along the axis of Vzz holds 0.98 electrons, and the two across it 1.01 each on average. These counts move charge from anions to cations, so they compare only between sites with like neighbours, and to about 0.03 electron. In our tests an imbalance of under 0.2 electron followed the gradient poorly.", "At Ca1, Ca2 and Mg, a coarser mesh of k-points may change the gradient by up to a quarter, or by 0.04 × 10²¹ V/m² where it is small."]}, "run_times": {"this_property": ["r²SCAN single point with electric field gradients (8 atoms, 1,728 k-points): 13 s on 16 vCPUs (AMD EPYC).", "r²SCAN single point with electric field gradients (8 atoms, 800 k-points): 17 s on 4 vCPUs (AMD EPYC).", "r²SCAN single point (8 atoms, 392 k-points): 16 s on 4 vCPUs (AMD EPYC).", "Together these used 5.7 vCPU-minutes."]}}